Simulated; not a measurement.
{"formula": "Zr6MnAu2", "space_group": "P-62m", "property": "orbital make-up of the electronic states", "method": {"name": "r²SCAN, with Löwdin's projections of the states", "program": "our DFT code", "known_error": "In our tests on 61 crystals, our DFT code and VASP agreed within 0.05 eV on a centre and 1 point on a share nine times in ten, but another choice of orbitals often changes a share by 10 to 60% of itself, and typically moves a centre by 0.1 eV, or by 0.3 for an early metal's d and 0.7 for a metal's p."}, "notes": ["Our DFT code projects the states on free atoms' orbitals, made orthogonal by Löwdin's method, and our own script averages over energy, so counts and shares are approximate.", "A shell's centre is the mean energy of the middle 80% of its filled states, over all its element's atoms, and its marks are the means around their 10% and 90% points. Its count includes its share of the bonds, so a formally empty shell has one too.", "Energies are from the Fermi level, and states are counted down to −12 eV, or −17 for Zr 4d. A shell may have gaps between its marks, so its centre is a mean and needn't be a level. Weight in a distant band can pull a mark far out, and the centre too.", "Densities of states are of both spins, and are converged to about 5%, except beside narrow peaks and in dips. Those at the Fermi level are averaged over about 0.1 eV, so beside a steep edge they take in its tail.", "The rest of the states lies in shells that aren't named, such as most elements' outer s, or in no orbital, as between the atoms. Most metals' empty p shells aren't projected on, so their neighbours' counts and shares take in part of that weight.", "These states are calculated without spin–orbit coupling, which would split Au 5d.", "The remaining notes are on the crystal's structure and ground state.", "r²SCAN can give a metal moments that are too large, or that the real one lacks, and can choose the wrong order."], "caution": "The crystal's structure or ground state is in some doubt; see the notes after the results.", "values": {"filled_shells": {"Zr 4d": {"electrons_per_atom": 3.1, "centre_eV": -1.55, "lower_mark_eV": -4.5, "upper_mark_eV": -0.2}, "Mn 3d": {"electrons_per_atom": 5.9, "centre_eV": -2.09, "lower_mark_eV": -2.9, "upper_mark_eV": -0.7}, "Au 5d": {"electrons_per_atom": 9.5, "centre_eV": -5.27, "lower_mark_eV": -5.6, "upper_mark_eV": -4.3}}, "states_at_the_fermi_level_per_eV_per_atom": 0.95, "mean_states_per_eV_per_atom_in_ranges_from_the_fermi_level": {"−1.5 to 0 eV": 1.04, "−0.3 to 0 eV": 1.11, "0 to 0.3 eV": 1.06, "0 to 1.5 eV": 0.96}, "shares_at_the_fermi_level_percent": {"Zr 4d": 75, "Mn 3d": 7, "Au 5d": 3, "the rest": 15}, "states_at_the_fermi_level_per_eV_per_atom_of_its_element": {"Zr 4d": 1.07, "Mn 3d": 0.59, "Au 5d": 0.12}}, "structure": {"cell": {"a": 7.83, "c": 3.475}, "sites": [["Zr", "3f", 0.4, 0, 0], ["Zr", "3g", 0.7543, 0, 0.5], ["Mn", "1a", 0, 0, 0], ["Au", "2d", "1/3", "2/3", 0.5]], "relaxed_in": "r²SCAN", "starting_structure": "a calculated one from the Alexandria database"}, "ground_state": {"method": "r²SCAN", "program": "our DFT code", "energy_above_hull_meV_per_atom": 92, "magnetic_order": "ferrimagnetic", "kind_of_order_is_decided_in_this_method": false}, "notes_on_the_results": {"notes": ["Within 1.5 eV of the Fermi level the density of states, per eV and atom and averaged over about 0.1 eV, is highest (1.53) at −0.35 eV. It stays above half of that from −1.13 to +1.08 eV. Within 1.5 eV of the Fermi level it is lowest (0.48) at −1.30 eV.", "The remaining notes are on the crystal's structure and ground state.", "The magnetic order is undecided, since the lowest states are too close to rank with confidence."]}, "run_times": {"this_property": ["Our DFT code, r²SCAN single point with density of states (9 atoms, 360 k-points, 1,900-point k-mesh for the density of states, spin-polarised): 73 s on 16 vCPUs (AMD EPYC)."]}}